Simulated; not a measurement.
{"formula": "MnCoRuAl", "space_group": "F-43m", "property": "magnetocrystalline anisotropy and orbital moments", "method": {"name": "r²SCAN with spin–orbit coupling, in the projected form, by second variation, summed by tetrahedra", "program": "dft", "known_error": "On 20 ferromagnetic metals in our tests, given their measured structures and orders, it had the measured easy direction for 16 and the anisotropy constant within a factor of two for 10, but another order can reverse its sign. r²SCAN has no unique form for spins that can tilt. On 60 random magnets with small cells, in the DFT code but with smearing, older PAW data and coarser k-meshes, the spin–orbit part in its multicollinear form, which we trust less, differed from the projected form's by a median of 21%, and had the other sign for 6. In the projected form, second variation came within 10% of self-consistent runs for 56 of the 58 of those that had both."}, "notes": ["The anisotropy is for 0 K, and includes the dipolar energy. We haven't tested the orbital moments against measurements.", "The remaining notes are on the crystal's structure and ground state.", "r²SCAN puts the magnetic metals Cr, Fe and Co too low in energy beside many of their compounds, so one that has been made can seem unstable, most of all where that element is among its competing phases.", "r²SCAN can give a metal moments that are too large, or that the real one lacks, and can choose the wrong order."], "caution": "The crystal's structure or ground state is in some doubt; see the notes after the results.", "values": {"anisotropy_constant_MJ_per_m3": 0.95, "anisotropy_energy_meV_per_magnetic_atom": 0.15, "easy_axis": "[1 −1 1]", "direction_is_clear_of_the_k_point_error": true, "orbital_moments_μB": {"spins along [1 −1 1]": {"Mn": 0.019, "Co": 0.037, "Ru": -0.023, "Al": -0.002}, "spins along [110]": {"Mn": 0.02, "Co": 0.039, "Ru": -0.001, "Al": -0.001}}}, "structure": {"cell": {"a": 5.863}, "sites": [["Mn", "4a", 0, 0, 0], ["Co", "4c", 0.25, 0.25, 0.25], ["Ru", "4d", 0.75, 0.75, 0.75], ["Al", "4b", 0.5, 0.5, 0.5]], "relaxed_in": "r²SCAN", "starting_structure": "a calculated one from the Open Quantum Materials Database"}, "ground_state": {"method": "r²SCAN", "program": "dft", "energy_above_hull_meV_per_atom": 47, "magnetic_order": "antiferromagnetic"}, "notes_on_the_results": {"notes": ["In the calculated order, spins are opposed in 1/4 of the Co–Mn pairs at 2.54 Å. The real crystal's pattern can be another.", "Spin–orbit coupling is added to the collinear state by second variation. In r²SCAN the spin moments within atomic spheres are Mn ±3.26, Co ±1.26, Al ±0.04 μB. The magnetic atoms are taken to be those of Mn and Co.", "The easy axis is [1 −1 1]. Spins at right angles to it, along [110], cost 0.150 meV per magnetic atom more, so K = 0.95 MJ/m³, to within about 0.03 from the k-points and how they are summed. The order has less symmetry than the crystal, and this is for the domain whose spins are reversed by the shortest step along [101] and kept by that along [011].", "In meV per magnetic atom, the energy along [110] less that along [1 −1 1] is made of +0.220 from spin–orbit coupling in second variation with smearing, +0.007 from removing the smearing and −0.077 from the dipolar fields between the atoms (without a sample's shape). Half the change in each element's spin–orbit energy is Mn +0.009, Co +0.114, Ru +0.093, Al +0.001. That splits what two elements cause together equally between them, and would add up to the first part if second order were exact.", "Orbital moments are means over a site's atoms, projected on orthogonalised (Löwdin) atomic orbitals, in second variation, and positive where parallel to the atom's spin.", "The dipolar part is summed over the spin density of the run without spin–orbit coupling. It leaves out each atom's field on itself, taking an atom to be all the points that lie nearest to it.", "In its projected form, r²SCAN sees the spin density only along the direction that is being tested, so a tilt of the spins away from that direction has no exchange field.", "The finest k-mesh has 10,584 points. The directions' energies are summed on it by tetrahedra, which have no smearing but converge more slowly with the k-mesh. The density, the spin and orbital moments and the elements' shares have a Gaussian smearing of 0.1 eV. The PAW data and the cutoff, of 561 eV, are the defaults of the DFT code.", "The remaining notes are on the crystal's structure and ground state.", "In its magnetic order, a distortion strains the crystal by up to 0.8% and shifts atoms by up to 0.04 Å, which is averaged out in the structure that is given."]}, "run_times": {"this_property": ["r²SCAN single point (8 atoms, 392 k-points, spin-polarised): 22 s on 4 vCPUs (Intel Xeon).", "NumPy and SciPy, dipolar sum over the spin density: 4 s on 4 vCPUs (Intel Xeon).", "r²SCAN single point with force-theorem magnetic anisotropy, continued from the converged state, 3 runs (8 atoms, 392 k-points, spin-polarised): from 73 s to 11 min (10,584-point k-mesh for the non-self-consistent bands) on 4 vCPUs (Intel Xeon), summing to 17 min.", "Together these used 68 vCPU-minutes."]}}